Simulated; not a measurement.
{"formula": "CuInSe2", "space_group": "I-42d", "property": "an insulator's band gap by Slater's half-occupation idea, a semilocal stand-in for GW", "method": {"name": "the DFT-1/2 method, starting from the crystal as relaxed in r²SCAN", "program": "VASP 6.6.1; Quantum ESPRESSO 7.5 for the free atoms' tabulated potentials", "run_in": "PBEsol-1/2", "in_general": "Ferreira, Marques and Teles's method (2008) adds to PBEsol the change in an atom's potential on losing half an electron, cut off to give the widest gap. It is self-consistent, without spin–orbit coupling. Against Tran and Blaha's measured gaps (2017), ours average 0.3 eV too wide for 32 semiconductors (at worst 1.0), and too narrow for five wide-gap oxides (0.5), seven wide-gap halides (1.0), and copper(I) oxide and halides (0.9). Quantum ESPRESSO's atomic code gives that change in the potential, and VASP the levels. Our own scripts trim the change, add it to the PAW data, choose the shells and radii, and find the band edges.", "caveats": ["The compounds of copper(I) that we compared with measurement have much Cu d at the top too. On average the gaps of three halides and an oxide came out 0.9 eV too narrow, and those of six chalcopyrites with S, Se or Te 0.3 eV.", "Its base functional and its rule for d shells were kept here partly because the alternatives overshot measured gaps further, and this crystal may have been among those compared."]}, "notes": ["In plain PBEsol, the valence top's projection on the atoms' orbitals is 52% Cu d and 42% Se p. Half an electron was taken from each of Cu 3d and Se 4p."], "caution": "Some of these results are doubtful; see the notes after them.", "structure": {"cell": {"a": 5.803, "c": 11.672}, "sites": [["Cu", "4a", 0, 0, 0], ["In", "4b", 0, 0, 0.5], ["Se", "8d", 0.2203, 0.25, 0.125]], "relaxed_in": "r²SCAN", "starting_structure": "a measured one from the Crystallography Open Database"}, "values": {"band_gap_in_PBEsol-1/2_in_eV": 0.75, "excess_of_the_least_direct_gap_over_the_band_gap_in_PBEsol-1/2_in_eV": 0}, "notes_on_the_results": {"notes": ["Band gap in PBEsol-1/2, by VASP, on the structure that r²SCAN gave: 0.75 eV, direct, at Γ. The crystal's ground state gave it no gap, and this method can open one in a real semimetal too, since it overshoots most semiconductors' gaps and leaves out spin–orbit coupling. In our tests it gave two of four real semimetals about 0.6 eV.", "The radii were scanned on a coarser k-mesh, where plain PBEsol gives no gap. With Cu 3d's potential cut off at 1.06, 1.24 and 1.45 Å, the gap is 0.72, 0.75 and 0.72 eV, against 0.01 without it, so 1.24 Å was taken. With Se 4p's potential cut off at 1.75, 2.05 and 2.40 Å, the gap is 0.65, 0.75 and 0.64 eV, against 0.06 without it, so 2.05 Å was taken.", "With the correction, the projection is 54% Cu d and 41% Se p at the valence top, and 42% In s, 29% Se s, 17% Se p and 10% Cu s at the conduction bottom. The compounds of copper(I) that we compared with measurement have much Cu d at the top too. On average the gaps of three halides and an oxide came out 0.9 eV too narrow, and those of six chalcopyrites with S, Se or Te 0.3 eV.", "Band gap in r²SCAN itself, by our DFT code in the ground state: none, or under 0.05 eV, as the valence and conduction bands touch or nearly do. Both edges are at Γ. The bands cross or nearly do, for instance at Γ."], "on_the_method": {"caveats": ["The crystal's ground state gave it no gap, and this method can open one in a real semimetal too, since it overshoots most semiconductors' gaps and leaves out spin–orbit coupling. In our tests it gave two of four real semimetals about 0.6 eV."]}}, "run_times": {"this_calculation": ["VASP, PBEsol-1/2 ground state and band-edge search, with the coarser runs that choose the correction (8 atoms, 147 k-points): 5.4 min on 16 vCPUs (Intel Xeon)."]}}